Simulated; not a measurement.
{"conductor": "RuAl (CsCl type)", "boundary": "Σ7 (321)[-111] symmetric tilt boundary", "disorientation_deg": 38.2, "guest": "Cu in place of Al", "series": ["The resistance that guests add to the Σ7 (321)[-111] symmetric tilt boundary of RuAl (CsCl type)", "The resistance that Cu adds to conductors' grain boundaries"], "method": "Landauer transmission at zero bias between two semi-infinite perfect crystals, from plane-wave PAW DFT in our DFT code, in r²SCAN, PBEsol and LAK (the meta-GGA of Lebeda, Aschebrock and Kümmel), all on one structure. The junction's potential comes from a slab of 122 atoms, with about 15 Å or more of each crystal, k-points that span 38 Å or more, a Gaussian smearing of 0.1 eV and no search for lower electronic states. Each crystal's potential comes from a bulk run of its own. The plane waves fade out smoothly around 450 eV in r²SCAN, 360 eV in PBEsol and 570 eV in LAK. The conductance per area, G, is averaged over the electrons' energies at 300 K, with the atoms at rest, and is summed over 495 inequivalent k-points in r²SCAN, which the program refined. With G₁ and G₂ the perfect crystals' ballistic conductances, the specific resistance is 1/G − (1/G₁ + 1/G₂)/2, a formula that takes the arriving electrons' directions to be randomised. 1 fΩ m² is 10⁻¹⁵ Ω m². Those sizes and methods are of the cell with 3.0 guests per nm². The clean boundary has the same cutoffs, in its own repeat.", "structure_found_by": "The clean boundary is flat, ordered and at 0 K. 764 trials on interatomic potentials, ranked by the learned potential PET-MAD, proposed its forms, at the crystal's own composition. r²SCAN relaxed the best in a periodic bicrystal, whose boundaries are about 12 Å apart, and this is the lowest that ended soundly, or the simplest that ties with it. It was then set between two perfect crystals at r²SCAN's lattice, which were held at the offset of that bicrystal's grains, and r²SCAN relaxed the 19 Å between them again, in a slab with about 7 Å or more of each. At 1.0 guests per nm², a learned potential proposed the guest's sites, r²SCAN relaxed 6 of them, and the lowest sound one was taken. Each denser cell starts from that site in a smaller repeat, with no new search, so it needn't be the lowest form at its coverage, and whether it would form wasn't calculated. Every cell was relaxed as a bicrystal with guests at one of its two boundaries, whose grains could part and slide, and then between perfect crystals as the clean one was. The guests are an ordered array, and not a random one. The dilute guest had no moment over 0.1 μB, so no cell has spin.", "tests": "On 15 ordered grain boundaries in 11 conductors, 25 Å of each crystal in the slab changed the resistance by at most 0.5%. Relaxing a region about 10 Å thicker around each of those boundaries changed its resistance by at most 2%. As a second code, SIESTA with TBtrans repeated 200 of our smaller ordered boundaries in PBEsol, on the same structures and by the same formula. Of those, 95 had a guest, and 183 were drawn at random. It gave no result on 2 more. Our DFT code's whole resistance differed from SIESTA's by a median 1.3%, and by at most 20%. In seven null tests, in which the guest was the host's own atom in a shaken supercell, the resistance came within 1.5% of the clean boundary's, and our margin for a real change is twice that. Without the refined run, what the guests add in the main method moved by a median 0.2% of the clean boundary's resistance, and by at most 3%, in 51 cells of 19 cases. A null test at copper's coherent twin was then 3.6% off, so without that run the margin is 7% at a boundary that reflects under a tenth.", "lab_check": "We found no usable measurement of what a known amount of an impurity adds to a boundary's resistance. On elemental metals' clean boundaries this method missed its lab check, as in earlier studies, since real polycrystals resisted up to several times as much.", "the_dilute_site": {"about": "In r²SCAN, PBEsol and RPBE, on r²SCAN's structures, scaled to each method's lattice, at a fixed length and at 0 K. A negative energy favours the boundary over the guest's lowest such site in the bulk. In 20 tests, twice the area moved such an energy by about 0.04 eV on average (3 to 6% of the mean size), and by 0.2 eV at most. The lab check above isn't of these energies.", "sort": "in place of Al", "distance_from_the_boundary's_plane_A": 1.17, "segregation_energy_eV": {"r²SCAN": -0.42, "PBEsol": -0.41, "RPBE": -0.41}}, "by_coverage": [{"guests_per_nm2": 1.0, "guests'_spacing_along_their_rows_and_between_those_A": [9.4, 10.6], "doubts": ["Some of these results are doubtful; see the notes after them."], "results": {"r²SCAN": {"specific_resistance_fOhm_m2": 1.07, "conductance_per_fOhm_m2": 0.5549, "perfect_crystal's_ballistic_conductance_per_fOhm_m2": 1.37, "percent_of_channels_reflected": 59.4, "program's_estimate_of_the_k_sum's_error_in_the_conductance_percent": 0.8}, "PBEsol": {"specific_resistance_fOhm_m2": 1.03, "conductance_per_fOhm_m2": 0.5682, "perfect_crystal's_ballistic_conductance_per_fOhm_m2": 1.37, "percent_of_channels_reflected": 58.4, "program's_estimate_of_the_k_sum's_error_in_the_conductance_percent": 0.8}, "LAK": {"specific_resistance_fOhm_m2": 1.12, "conductance_per_fOhm_m2": 0.5388, "perfect_crystal's_ballistic_conductance_per_fOhm_m2": 1.36, "percent_of_channels_reflected": 60.5, "program's_estimate_of_the_k_sum's_error_in_the_conductance_percent": 0.7}}, "clean_boundary's_specific_resistance_fOhm_m2": {"r²SCAN": 1.12, "PBEsol": 1.07, "LAK": 1.18}, "added_resistance_fOhm_m2": {"r²SCAN": -0.05, "PBEsol": -0.04, "LAK": -0.06}, "added_as_percent_of_the_clean": {"r²SCAN": -4, "PBEsol": -4, "LAK": -5}, "agreement": "All 3 methods with a value have it lower the resistance, by 4% to 5%.", "in_r²SCAN": {"guest's_neighbours_within_1.25_times_its_shortest_bonds_A": {"Ru": [2.51, 2.54, 2.55, 2.59, 2.61, 2.63, 2.67], "Al": [2.6, 2.85, 2.92, 2.97, 3.05]}, "widening_over_the_clean_boundary_A": -0.03, "grains'_slide_from_the_start_A": 0.06, "largest_change_in_a_distance_under_3.5_A_from_the_start_A": 0.04, "guest's_Bader_charge_e": -0.09}, "notes_on_the_results": {"doubts": ["In r²SCAN and PBEsol and LAK this cell or the clean one lacks the second, refined self-consistent run, so their difference is less sure."]}}, {"guests_per_nm2": 3.0, "guests'_spacing_along_their_rows_and_between_those_A": [5.2, 6.5], "doubts": ["Some of these results are doubtful; see the notes after them."], "results": {"r²SCAN": {"specific_resistance_fOhm_m2": 1.06, "conductance_per_fOhm_m2": 0.5575, "perfect_crystal's_ballistic_conductance_per_fOhm_m2": 1.37, "percent_of_channels_reflected": 59.3, "program's_estimate_of_the_k_sum's_error_in_the_conductance_percent": 0.8}, "PBEsol": {"specific_resistance_fOhm_m2": 1.02, "conductance_per_fOhm_m2": 0.5715, "perfect_crystal's_ballistic_conductance_per_fOhm_m2": 1.37, "percent_of_channels_reflected": 58.3, "program's_estimate_of_the_k_sum's_error_in_the_conductance_percent": 0.8}, "LAK": {"specific_resistance_fOhm_m2": 1.11, "conductance_per_fOhm_m2": 0.5423, "perfect_crystal's_ballistic_conductance_per_fOhm_m2": 1.36, "percent_of_channels_reflected": 60.2, "program's_estimate_of_the_k_sum's_error_in_the_conductance_percent": 0.8}}, "clean_boundary's_specific_resistance_fOhm_m2": {"r²SCAN": 1.12, "PBEsol": 1.07, "LAK": 1.18}, "added_resistance_fOhm_m2": {"r²SCAN": -0.06, "PBEsol": -0.05, "LAK": -0.07}, "added_as_percent_of_the_clean": {"r²SCAN": -5, "PBEsol": -5, "LAK": -6}, "agreement": "All 3 methods with a value have it lower the resistance, by 5% to 6%.", "in_r²SCAN": {"guest's_neighbours_within_1.25_times_its_shortest_bonds_A": {"Ru": [2.5, 2.53, 2.56, 2.6, 2.61, 2.67, 2.74], "Al": [2.59, 2.82, 2.82, 2.95, 3.02]}, "widening_over_the_clean_boundary_A": -0.08, "grains'_slide_from_the_start_A": 0.19, "largest_change_in_a_distance_under_3.5_A_from_the_start_A": 0.14, "guest's_Bader_charge_e": -0.11}, "notes_on_the_results": {"doubts": ["In r²SCAN and PBEsol and LAK this cell or the clean one lacks the second, refined self-consistent run, so their difference is less sure."]}}], "the_boundary": {"about": "In r²SCAN, for the clean boundary in the periodic bicrystal. A bond joins unlike atoms within 3.23 Å. An atom is disturbed if its neighbours lie, as a root mean square, over a tenth of the shortest bond from their places in either grain.", "lattice_constants_A": [2.983, 2.983, 2.983], "energy_J_m2": 1.542, "excess_volume_A3_per_A2": 0.24, "repeat's_area_A2": 33.3, "the_boundary's_plane_is": "no mirror or glide plane", "disturbed_atoms_per_nm2": 36.0, "net_bonds_missing_per_nm2": 9.0, "shortest_distances_A": {"bicrystal": {"Al–Al": 2.7, "Al–Ru": 2.43, "Ru–Ru": 2.59}, "bulk": {"Al–Al": 2.98, "Al–Ru": 2.58, "Ru–Ru": 2.98}}}, "structure_at_3.0_guests_per_nm2": {"guest's_place_among_the_atoms_between_counted_from_0": 24, "repeat_in_the_plane_A": [[5.1668, 0.0, 0.0], [1.7223, 6.4441, 0.0]], "lower_crystal": {"fills_the_heights_below_A": 3.22, "vectors_A": [[-5.1668, 0.0, 0.0], [-1.7223, -6.4441, 0.0], [1.7223, 2.3015, 0.7972]], "atoms_A": [["Ru", 3.49, 5.89, 3.618], ["Al", 4.351, 6.35, 6.01]]}, "atoms_between_A": [["Al", 6.068, 5.892, 3.616], ["Ru", 3.489, 5.892, 3.619], ["Al", 0.916, 1.756, 4.427], ["Ru", 3.495, 1.75, 4.423], ["Al", 2.613, 4.043, 5.206], ["Ru", 5.2, 4.052, 5.206], ["Al", 4.348, 6.364, 6.016], ["Ru", 1.762, 6.359, 5.996], ["Ru", 1.768, 2.217, 6.836], ["Al", 4.361, 2.208, 6.833], ["Al", 6.059, 4.522, 7.575], ["Ru", 3.479, 4.502, 7.58], ["Al", 0.895, 0.353, 8.38], ["Ru", 3.489, 0.378, 8.411], ["Al", 2.711, 2.709, 9.242], ["Ru", 5.286, 2.686, 9.26], ["Al", 4.26, 4.935, 9.905], ["Ru", 1.708, 4.948, 9.974], ["Al", 4.404, 0.923, 10.737], ["Ru", 1.839, 0.917, 10.773], ["Al", 0.887, 3.081, 11.879], ["Ru", 3.462, 3.086, 11.981], ["Al", 2.674, 5.497, 12.119], ["Ru", 5.232, 5.477, 12.133], ["Cu", 4.505, 1.032, 13.323], ["Ru", 1.902, 1.032, 13.369], ["Ru", 1.648, 4.964, 14.25], ["Al", 4.212, 4.991, 14.278], ["Ru", 5.48, 2.757, 14.852], ["Al", 2.899, 2.727, 14.907], ["Ru", 3.591, 0.403, 15.684], ["Al", 0.983, 0.395, 15.772], ["Ru", 3.551, 4.545, 16.58], ["Al", 6.122, 4.566, 16.655], ["Al", 4.446, 2.244, 17.296], ["Ru", 1.855, 2.256, 17.293], ["Al", 4.432, 6.416, 18.124], ["Ru", 1.84, 6.413, 18.153], ["Al", 2.667, 4.087, 18.951], ["Ru", 5.249, 4.093, 18.955], ["Al", 0.99, 1.805, 19.717], ["Ru", 3.564, 1.8, 19.718], ["Al", 6.136, 5.941, 20.531], ["Ru", 3.554, 5.941, 20.525], ["Al", 4.411, 3.635, 21.335], ["Ru", 1.832, 3.635, 21.334]], "upper_crystal": {"fills_the_heights_above_A": 21.725, "vectors_A": [[5.1668, 0.0, 0.0], [1.7223, 6.4441, 0.0], [-1.7223, -2.3015, 0.7972]], "atoms_A": [["Ru", 5.286, -0.047, 18.137], ["Al", 4.425, -0.507, 20.529]]}}, "run_times": ["r²SCAN relaxation between two leads, in our DFT code (82 atoms): 14 s on one H200.", "r²SCAN relaxation of a bicrystal and its third vector, in our DFT code, 2 runs (180 atoms): 147 to 422 s each on 32 vCPUs (AMD EPYC, Intel Xeon).", "r²SCAN relaxation between two leads, in our DFT code, 2 runs (82 to 246 atoms): 106 to 1,058 s each on 32 vCPUs (Intel Xeon).", "r²SCAN transmission in our DFT code (366 atoms): 464 s on one H100.", "PBEsol transmission in our DFT code (366 atoms): 374 s on one H100.", "LAK transmission in our DFT code (366 atoms): 572 s on one H100.", "r²SCAN transmission in our DFT code, 2 runs (122 atoms): 1,322 to 1,616 s each on 32 vCPUs (Intel Xeon).", "PBEsol transmission in our DFT code, 2 runs (122 atoms): 525 to 1,609 s each on 32 vCPUs (AMD EPYC).", "LAK transmission in our DFT code, 2 runs (122 atoms): 905 to 1,176 s each on 32 vCPUs (AMD EPYC, Intel Xeon).", "r²SCAN relaxation of a bicrystal and its third vector, in our DFT code, 2 runs (60 atoms): 87 to 143 s each on 16 vCPUs (AMD EPYC, AMD EPYC 9755)."]}